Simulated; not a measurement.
{"formula": "Zr4NiPd", "space_group": "Cmmm", "property": "Bader charges", "method": {"name": "r²SCAN, with Bader's analysis of the density", "program": "our DFT code", "known_error": "In our tests on over 100 crystals, our DFT code's and VASP's mean charges of an element differed by 0.01 e in the median, and by about 0.3 e at most, in perchlorates, where our DFT code's match a calculation with all the electrons."}, "notes": ["A Bader charge is not an oxidation state: in a salt it's usually smaller, and in an alloy it also counts how the atoms share the space.", "Our own script averages the atoms' charges, and gives any maximum of the density on a bond between two like atoms of a non-metal or metalloid to those atoms.", "Electrons between the atoms, as in an electride, count as an atom's unless the density has a maximum there."], "caution": "Some of these results are doubtful; see the notes after them.", "structure": {"cell": {"a": 4.649, "b": 10.728, "c": 4.648}, "sites": [["Zr", "4i", 0, 0.3457, 0], ["Zr", "4j", 0, 0.1535, 0.5], ["Ni", "2a", 0, 0, 0], ["Pd", "2c", 0.5, 0, 0.5]], "relaxed_in": "r²SCAN", "starting_structure": "a calculated one from the Open Quantum Materials Database"}, "values": {"mean_charges_e": {"Zr": null, "Ni": -1.31, "Pd": -1.65}, "mean_basin_volumes_Å3": {"Zr": 17.6, "Ni": 19.8, "Pd": 23.2}, "electrons_outside_the_atoms_per_formula_unit": null}, "ground_state": {"method": "r²SCAN", "program": "our DFT code", "energy_above_hull_meV_per_atom": 52, "magnetic_order": "none"}, "notes_on_the_results": {"notes": ["The density has maxima away from the nuclei, whose 0.47 electrons per formula unit belong to no atom.", "Some are so faint that a small change of the density could remove them. Zr has +0.86 e with them and about +0.74 without, so its charge is not settled.", "The basins leave out 2% of the cell, where the density is under 0.001 electrons per bohr³ or belongs to no atom.", "The remaining notes are on the crystal's structure and ground state.", "Another structure of this formula, one from Alexandria in space group P4/mcc, lies 47 meV per atom below the crystal."]}, "run_times": {"this_property": ["Our DFT code, r²SCAN single point with Bader charges (6 atoms, 864 k-points): 60 s on 4 vCPUs (Intel Xeon)."]}}